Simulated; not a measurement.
{"formula": "Sr2Ag4GaAl3", "space_group": "P-4m2", "property": "optical response and colour of a metal", "method": {"name": "r²SCAN", "program": "dft", "known_error": "In our tests on 21 metals, its reflectance near 633 nm missed the measured one by 4 percentage points in the median, but by 19 to 28 in copper, TiN and AuAl₂, and in an earlier test by 38 in VN."}, "notes": ["The spectrum is that of independent particles, without local fields or spin–orbit coupling. The free electrons' damping isn't calculated, but taken as 0.1 eV. The transitions between bands are smeared by 0.1 eV, and their lifetimes, which would smooth peaks and dips, are left out.", "A reflectance is a flat surface's at normal incidence, and the colour is that of its mirror reflection in daylight. They and ε are means over polarisations. The film is free-standing and has that mean ε, and the sunlight is AM1.5G. The sphere is far smaller than the wavelength, and a value for a range is a mean over photon energy.", "r²SCAN puts the filled d bands of Ag too high, so any transitions from them begin too low, in a true metal by some tenths of an eV.", "The lowest plasmon is taken as the first energy at which ε₁ rises through zero with an ε₂ under 2, or under 5 if that zero is sharp. The strongest peak of energy loss can lie far higher. Over 8 eV ε₁ often grazes zero, so the plasmon can be many eV wide, and another zero could have counted. Its energy hasn't been tested against measurement."], "values": {"unscreened_plasma_energy_of_free_electrons_eV": 5.41, "least_unscreened_plasma_energy_over_polarisations_eV": 4.36, "polarisation_of_plasmon_and_onset": "across c", "lowest_plasmon_eV": 9.95, "interband_onset_eV": null, "reflectance_percent": {"450 nm": 67, "550 nm": 76, "633 nm": 75, "650 nm": 76}, "permittivity_at_633_nm": {"ε1": -15, "ε2": 12}, "interband_ε2": {"0.5 eV": 86, "0.75 eV": 48, "1 eV": 28, "1.25 eV": 25, "1.5 eV": 22, "2 eV": 11, "3 eV": 3.6, "5 eV": 4.0}, "plasmonic_quality_−ε1/ε2_at_633_nm": 1.3, "colour_CIELAB": {"L*": 89, "a*": -2, "b*": 6, "C*": 7}, "sunlight_absorbed_by_an_opaque_piece_percent": 25, "daylight_through_a_10_nm_film_percent": 36, "width_of_hyperbolic_range_eV": 0.0, "absorption_of_a_small_sphere_in_water_um2_per_um3": {"400 to 700 nm": 31, "700 to 1350 nm": 3.7}, "mean_interband_ε2_from_800_to_2500_nm": 36}, "structure": {"cell": {"a": 4.501, "c": 10.858}, "sites": [["Sr", "2g", 0, 0.5, 0.2521], ["Ag", "1a", 0, 0, 0], ["Ag", "1b", 0.5, 0.5, 0], ["Ag", "2g", 0, 0.5, 0.6334], ["Ga", "1c", 0.5, 0.5, 0.5], ["Al", "1d", 0, 0, 0.5], ["Al", "2g", 0, 0.5, 0.8763]], "relaxed_in": "r²SCAN", "starting_structure": "a calculated one from the Alexandria database"}, "ground_state": {"method": "r²SCAN", "program": "dft", "energy_above_hull_meV_per_atom": 81, "magnetic_order": "none"}, "notes_on_the_results": {"notes": ["The free electrons' plasma energy is 5.41 eV (5.9 across c and 4.4 along c). The plasmon is given for light polarised across c, where the crystal conducts best. With the transitions between bands, the lowest plasmon lies at 9.95 eV, where that polarisation's ε₁ rises through zero and ε₂, with the free electrons' part, is 1.3. By axis, the lowest plasmons are: none under 8 eV across c and 3.25 eV along c.", "Up to 8 eV, the mean ε₂ of the transitions between bands has a local peak of 5.9 at 4.4 eV. For light polarised across c, the ε₂ of the transitions between bands is already over 1 at 0.3 eV, the lowest energy that is looked at, so no onset is given. A clear window, in which it stays under 1 just above the plasmon, is looked for only where the plasmon lies under 5 eV.", "At 633 nm, depending on the polarisation, it reflects 76% across c and 73% along c, a contrast of 3 points.", "Between 0.5 and 5 eV, a small sphere of it in water absorbs with its most prominent peak at 3.16 eV, where its cross-section for each volume is 81 μm² per μm³ and ε is −4.2 + 3.6i for the polarisation that absorbs most. By 5 eV that cross-section has risen further, to 105. The sphere's plasmon needs ε₁ near −3.5 and a small ε₂.", "From 3.25 eV to 3.79 eV, ε₁ is negative for one polarisation and positive for another, and that is the widest of several such stretches. But to count as hyperbolic it has to be larger in size than ε₂ in both, and no such range is 0.05 eV wide. Within that stretch it comes nearest at 3.40 eV, where ε is −2.5 + 3.9i across c and 2.2 + 3.6i along c."]}, "run_times": {"this_property": ["r²SCAN single point with independent-particle optics (10 atoms, 256 k-points, 128-point k-mesh for the optics, 136 bands, k·p interpolation between the k-points): 2.3 min on 4 vCPUs (Intel Xeon)."]}}